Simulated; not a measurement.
{"formula": "K2TlLaO4", "space_group": "P2/m", "property": "electric field gradients and quadrupole couplings", "method": {"name": "r²SCAN", "program": "dft", "known_error": "In our tests on 74 crystals, 83 quadrupole couplings of various elements lay typically 10% from the measured ones, and within 25% four times in five, though small ones can be far off."}, "notes": ["The gradients are for atoms at rest. Vzz is the tensor's principal value of largest size. A coupling is the size of eQVzz/h, for the isotope's tabulated quadrupole moment Q (Stone, IAEA, INDC(NDS)-0833, 2021). A site's number counts its element's sites in the structure's order.", "Spin–orbit coupling is left out, which can move the gradients at and beside Tl. In our tests it moved some heavy elements' by next to nothing, and Bi's in Bi₂Se₃ by over half.", "We haven't compared a gradient at Tl with measurement, so the known error doesn't cover it.", "The remaining notes are on the crystal's structure and ground state.", "The gap in r²SCAN is typically 20 to 30% too narrow, by our tests."], "values": {"sites": {"K1": {"Vzz_1e21_V_per_m2": -3.71, "asymmetry": 0.36, "isotope": "39K", "quadrupole_coupling_size_MHz": 5.41, "highest_NQR_line_MHz": 2.77}, "K2": {"Vzz_1e21_V_per_m2": -2.21, "asymmetry": 0.32, "isotope": "39K", "quadrupole_coupling_size_MHz": 3.23, "highest_NQR_line_MHz": 1.64}, "Tl": {"Vzz_1e21_V_per_m2": 9.03, "asymmetry": 0.58}, "La": {"Vzz_1e21_V_per_m2": 16.0, "asymmetry": 0.16, "Vzz_axis": "at 64° to its shortest bond (to O)", "isotope": "139La", "quadrupole_coupling_size_MHz": 79.6, "highest_NQR_line_MHz": 17.0}, "O1": {"Vzz_1e21_V_per_m2": -7.95, "asymmetry": 0.66, "isotope": "17O", "quadrupole_coupling_size_MHz": 4.92, "highest_NQR_line_MHz": 1.38}, "O2": {"Vzz_1e21_V_per_m2": 7.35, "asymmetry": 0.17, "isotope": "17O", "quadrupole_coupling_size_MHz": 4.55, "highest_NQR_line_MHz": 1.36}}}, "structure": {"cell": {"a": 6.095, "b": 3.605, "c": 6.597, "beta": 108.87}, "sites": [["K", "1a", 0, 0, 0], ["K", "1e", 0.5, 0.5, 0], ["Tl", "1f", 0, 0.5, 0.5], ["La", "1g", 0.5, 0, 0.5], ["O", "2m", 0.2206, 0, 0.6989], ["O", "2n", 0.2634, 0.5, 0.2999]], "relaxed_in": "r²SCAN", "starting_structure": "a calculated one from the Alexandria database"}, "ground_state": {"method": "r²SCAN", "program": "dft", "energy_above_hull_meV_per_atom": 45, "magnetic_order": "none"}, "run_times": {"this_property": ["r²SCAN single point with electric field gradients (8 atoms, 280 k-points): 24 s on 4 vCPUs (Intel Xeon)."]}}